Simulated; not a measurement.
{"formula": "Sr2Rh", "space_group": "Fm-3m", "property": "phonon-limited electrical resistivity", "method": {"name": "An attempt at harmonic phonons and their coupling to the electrons by linear response in r²SCAN, without spin–orbit coupling", "program": "dft", "known_error": "In our tests, several metals that have been made had an imaginary phonon in PBEsol, and of the 48 that didn't, three had one in r²SCAN."}, "notes": ["The remaining notes are on the crystal's structure and ground state.", "A real form can lie above another if it is made at high pressure or temperature. DFT can also misrank two forms, as r²SCAN puts rutile above anatase, and hcp Co above bcc."], "structure": {"cell": {"a": 7.287}, "sites": [["Sr", "8c", 0.25, 0.25, 0.25], ["Rh", "4a", 0, 0, 0]], "relaxed_in": "r²SCAN", "starting_structure": "a calculated one from the Materials Project"}, "values": {"resistivity_300K_microohm_cm": null}, "ground_state": {"method": "r²SCAN", "program": "dft", "energy_above_hull_meV_per_atom": 94, "magnetic_order": "none"}, "notes_on_the_results": {"notes": ["No value is given. In r²SCAN it has an imaginary harmonic phonon, of 3.9i meV at q = (1, 0, 0) in the reciprocal axes of the cell that is given. The crystal may distort, or be held by its atoms' own motion, or the functional may be wrong. A mode this small can also come from too few k-points. In that phonon, Sr has 100% of the atoms' mean square displacement. Of the mean square motion between Sr and its nearest neighbours (Rh), 33% is along the bonds and the rest across them. There were 2 runs, in which the phonons' mesh, the k-points and the Fermi surface's mesh stood for supercells of the following widths. At 15, 46 and 124 Å, some phonons came out imaginary between the calculated wavevectors. At 21, 41 and 134 Å, a calculated phonon was imaginary, at 3.9i meV.", "The remaining notes are on the crystal's structure and ground state.", "Another structure of this formula, one from Alexandria in space group Pnma, lies 29 meV per atom below the crystal."]}, "run_times": {"this_property": ["r²SCAN single point (3 atoms, 5×5×5 k-mesh): 4 s on 4 vCPUs (Intel Xeon).", "r²SCAN relaxation, 2 runs (3 atoms, 2 steps): 9 s (7×7×7 k-mesh) and 10 s (13×13×13 k-mesh) on 4 vCPUs (Intel Xeon).", "r²SCAN DFPT electron–phonon coupling with its ground state, Boltzmann resistivity and Eliashberg equations, completed despite an imaginary phonon (3 atoms, 9×9×9 k-mesh, 3×3×3 q-mesh, 24×24×24 fine k- and q-mesh): 1.7 min on 16 vCPUs (AMD EPYC).", "r²SCAN DFPT electron–phonon coupling with its ground state, Boltzmann resistivity and Eliashberg equations, stopped early after an imaginary phonon (3 atoms, 8×8×8 k-mesh, 4×4×4 q-mesh): 1.8 min on 16 vCPUs (Intel Xeon).", "Together these used 57 vCPU-minutes."]}}